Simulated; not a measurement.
{"reaction": "Ga(MeCp)3 → Ga(MeCp)2 + MeCp", "what": "Loss of MeCp from tris(methylcyclopentadienyl)gallium as a radical, in the gas", "ligands": {"MeCp": "methylcyclopentadienyl"}, "about": "Each species is calculated as one uncharged molecule in vacuum, in its lowest form found, whatever its form in a real solid, liquid or vapour. Molecules are chosen to fill series, and some have never been made.", "series": ["Loss of MeCp from M(MeCp)3 as a radical, in the gas", "Loss of X from GaX3 as a radical, in the gas"], "method": {"program": "The DFT code, in Gaussian basis sets, with all electrons and scalar relativity (X2C).", "structures": "Shapes, conformers and spins were searched with the learned potential OrbMol-v2. The lowest few of each spin were then relaxed in PBE0-D3(BJ), which also gave the harmonic vibrations. That used x2c-TZVPPall on C and H, and the energies' basis on other atoms.", "energies": "Single points on those structures, each with a search for lower electronic states, in x2c-TZVPPall (quadruple zeta from K on) with added diffuse functions, and with no counterpoise correction. Open shells are unrestricted, and so is a singlet where that lowers it. Each species has the spin that is lowest in ωB97M-V, which is the main method. ωB97M(2) is a double hybrid.", "CCSD(T)": "On restricted Hartree–Fock orbitals, in x2c-TZVPPall, plus MP2's change on going to x2c-QZVPPall with added diffuse functions. Hf to Hg instead have cc-pwCVTZ-PP and cc-pwCVQZ-PP, with core potentials. The valence is correlated, with any shells just under it, and the rest is frozen. It isn't extrapolated to a complete basis.", "thermal_terms": "An ideal gas at 1 bar, of rigid rotors with PBE0-D3(BJ)'s unscaled harmonic vibrations. The entropy of modes under about 100 cm⁻¹ is damped by Grimme's formula. Only one conformer counts, so entropies and free energies of floppy molecules are rough. All the methods share these terms, and the spin–orbit shift.", "charges_and_bond_orders": "Intrinsic charges and spin populations come from the DFT code's own form of intrinsic atomic orbitals, and bond orders are Wiberg–Mayer indices in similar orbitals.", "spin_orbit_coupling": "Only degenerate radicals' first-order lowering is counted, from their PBE0 orbitals, or for a free atom from the DFT code's built-in PBE atom."}, "check_against_measurements": "This reaction counts as unchecked, as the check had too few cases like it. On 36 measured main-group bond enthalpies (nearly all to H, halogens or alkyls, and none of them to Ga or In), ωB97M-V is off by a mean of 10 kJ/mol (3.1%), and passes the marks that were set beforehand.", "check_of_the_search": "Of 139 random reactions that were searched again, with 2.5 times the effort and other random starts, 0 of 263 species and 2 of 32 saddles came out over 4 kJ/mol lower. The largest fall in a barrier was 41 kJ/mol (13%). The reaction enthalpies moved by a mean of 0.1 kJ/mol (0.04%). That leaves out 1 whose repeat hadn't ended.", "products_less_reactants": {"enthalpy_at_298_K_kJ_per_mol": {"ωB97M-V": 237.7, "PBE0-D3(BJ)": 235.7, "r²SCAN-D4": 224.5, "ωB97M(2)": 251.3, "CCSD(T)": 249.1}, "agreement": "The 5 values agree on its sign. They span 27 kJ/mol, or 11% of ωB97M-V's.", "its_parts_kJ_per_mol": {"ωB97M-V electronic energy": 249.5, "spin–orbit shift": 0.0, "PBE0-D3(BJ) zero-point energy": -13.0, "heating to 298 K": 1.3}, "PBE0-D3(BJ)_entropy_at_298_K_J_per_mol_K": 210, "ωB97M-V_Gibbs_energy_at_1_bar_kJ_per_mol": {"298 K": 175, "500 K": 130, "700 K": 84}, "D3(BJ)_dispersion's_part_of_PBE0's_value_kJ_per_mol": 29.7}, "the_broken_bond_in_PBE0-D3(BJ)": {"ligand": "MeCp", "binds": "by 1 of its 5 possible donor atoms", "distances_Å": {"Ga–C": [2.02, 2.61, 2.736, 3.324, 3.382]}, "sum_of_those_bonds'_orders": 0.9, "relaxed_force_constant_N_per_m": 165, "ligand's_intrinsic_charge_e": -0.31, "ligand's_Bader_charge_e": -0.44, "electronic_energy_to_part_the_unrelaxed_fragments_kJ_per_mol": 309, "their_relaxation_afterwards_kJ_per_mol": {"the rest": -21, "the ligand": -41}}, "ceilings_on_the_rate": {"method": "A rough ceiling, as no path was searched: the equilibrium constant, times the rate at which the two products would rejoin if every collision of hard spheres 5 Å across did so, and at most kT/h. A barrier to rejoining, a change of spin or the need to line up makes the real rate lower, perhaps by powers of ten. It's the forward rate alone, in the high-pressure limit, so a small molecule at a reactor's pressure can be far slower, and a surface far faster. The rates aren't checked against measurements, and an error of 10 kJ/mol changes one 8-fold at 300 °C. The methods share their entropies, whose error can be tenfold too, and isn't in the spread.", "200 °C": {"log10_of_the_rate_per_s": {"ωB97M-V": -5.3, "PBE0-D3(BJ)": -5.1, "r²SCAN-D4": -3.8, "ωB97M(2)": -6.8, "CCSD(T)": -6.5}, "spread_across_methods_in_powers_of_ten": 3.0, "in_ωB97M-V": {"set_by": "the products' parting", "ΔH_kJ_per_mol": 237, "log10_of_the_prefactor_of_exp(−ΔH/RT)_per_s": 20.9}}, "300 °C": {"log10_of_the_rate_per_s": {"ωB97M-V": -0.6, "PBE0-D3(BJ)": -0.5, "r²SCAN-D4": 0.6, "ωB97M(2)": -1.9, "CCSD(T)": -1.7}, "spread_across_methods_in_powers_of_ten": 2.4, "in_ωB97M-V": {"set_by": "the products' parting", "ΔH_kJ_per_mol": 236, "log10_of_the_prefactor_of_exp(−ΔH/RT)_per_s": 20.9}}, "400 °C": {"log10_of_the_rate_per_s": {"ωB97M-V": 2.6, "PBE0-D3(BJ)": 2.8, "r²SCAN-D4": 3.6, "ωB97M(2)": 1.6, "CCSD(T)": 1.7}, "spread_across_methods_in_powers_of_ten": 2.1, "in_ωB97M-V": {"set_by": "the products' parting", "ΔH_kJ_per_mol": 235, "log10_of_the_prefactor_of_exp(−ΔH/RT)_per_s": 20.8}}}, "species": [{"species": "Ga(MeCp)3", "name": "tris(methylcyclopentadienyl)gallium", "formula": "C18H21Ga", "spin": "singlet", "starts_relaxed": {"by the learned potential": 40, "by DFT, until clearly higher": 4}, "in_PBE0-D3(BJ)": {"bonds_to_the_centre": [{"ligand": "MeCp", "count": 1, "binds": "by 1 of its 5 possible donor atoms", "distances_Å": {"Ga–C": [2.02, 2.61, 2.736, 3.324, 3.382]}, "sum_of_those_bonds'_orders": 0.9, "relaxed_force_constant_N_per_m": 165, "ligand's_intrinsic_charge_e": -0.31}, {"ligand": "MeCp", "count": 1, "binds": "by 2 of its 5 possible donor atoms", "distances_Å": {"Ga–C": [2.08, 2.25, 2.754, 2.926, 3.175]}, "sum_of_those_bonds'_orders": 1.02, "ligand's_intrinsic_charge_e": -0.28}, {"ligand": "MeCp", "count": 1, "binds": "by 1 of its 5 possible donor atoms", "distances_Å": {"Ga–C": [2.014, 2.612, 2.679, 3.29, 3.318]}, "sum_of_those_bonds'_orders": 0.93, "relaxed_force_constant_N_per_m": 171, "ligand's_intrinsic_charge_e": -0.3}], "angles_degrees": {"MeCp–Ga–MeCp": [119, 120, 121]}, "centre's_charge_e": {"intrinsic": 0.89, "Bader": 1.3}, "dipole_moment_D": 0.55, "highest_filled_level_eV": -5.97, "orbital_gap_eV": 5.17, "zero_point_energy_kJ_per_mol": 872.8, "entropy_at_298_K_J_per_mol_K": 614, "strongest_harmonic_infrared_bands_[cm⁻¹,km/mol]": [[752, 133], [847, 209], [860, 88], [875, 169], [3037, 92]], "atoms_Å": "Ga 0.000 0.000 0.000; C -0.468 -1.844 -0.680; C -0.201 -2.686 0.481; C 1.129 -3.258 0.831; C -1.388 -2.864 1.143; C -2.441 -2.217 0.423; C -1.917 -1.630 -0.695; H 0.100 -1.938 -1.601; H 1.398 -4.072 0.152; H 1.929 -2.516 0.761; H 1.130 -3.660 1.845; H -1.508 -3.407 2.072; H -3.478 -2.190 0.726; H -2.450 -1.090 -1.465; C 0.280 2.535 1.891; C -0.945 1.879 1.779; C -2.286 2.500 1.592; C -0.696 0.481 1.900; C 0.740 0.315 2.101; C 1.304 1.593 2.079; H 0.422 3.603 1.794; H -2.717 2.797 2.552; H -2.985 1.802 1.126; H -2.233 3.396 0.970; H -1.437 -0.279 2.116; H 1.224 -0.610 2.380; H 2.358 1.813 2.161; C 0.671 1.400 -1.283; C -0.291 1.220 -2.367; C -1.628 1.874 -2.439; C 0.280 0.376 -3.285; C 1.606 0.042 -2.871; C 1.875 0.675 -1.689; H 0.721 2.319 -0.707; H -2.234 1.440 -3.236; H -2.186 1.779 -1.504; H -1.532 2.945 -2.641; H -0.206 0.010 -4.180; H 2.277 -0.621 -3.401; H 2.797 0.648 -1.125"}}, {"species": "Ga(MeCp)2", "name": "bis(methylcyclopentadienyl)gallium", "formula": "C12H14Ga", "spin": "doublet", "⟨S²⟩_in_ωB97M-V": 0.763, "starts_relaxed": {"by the learned potential": 40, "by DFT, until clearly higher": 5}, "in_PBE0-D3(BJ)": {"bonds_to_the_centre": [{"ligand": "MeCp", "count": 1, "binds": "by 1 of its 5 possible donor atoms", "distances_Å": {"Ga–C": [2.274, 2.84, 2.884, 3.509, 3.535]}, "sum_of_those_bonds'_orders": 0.79, "relaxed_force_constant_N_per_m": 23, "ligand's_intrinsic_charge_e": -0.24}, {"ligand": "MeCp", "count": 1, "binds": "by 5 of its 5 possible donor atoms", "distances_Å": {"Ga–C": [2.238, 2.311, 2.365, 2.495, 2.514]}, "sum_of_those_bonds'_orders": 1.25, "ligand's_intrinsic_charge_e": -0.23}], "angles_degrees": {"MeCp–Ga–MeCp": [140]}, "centre's_charge_e": {"intrinsic": 0.47, "Bader": 0.79}, "centre's_intrinsic_spin_population": 0.47, "dipole_moment_D": 0.86, "highest_filled_level_eV": -5.2, "orbital_gap_eV": 2.28, "zero_point_energy_kJ_per_mol": 578.7, "entropy_at_298_K_J_per_mol_K": 504, "strongest_harmonic_infrared_bands_[cm⁻¹,km/mol]": [[330, 76], [737, 98], [805, 103], [851, 76], [3029, 34]], "atoms_Å": "Ga 0.000 0.000 0.000; C -0.564 -2.118 0.606; C 0.552 -2.337 1.516; C 1.924 -2.748 1.110; C 0.073 -2.137 2.783; C -1.329 -1.824 2.720; C -1.727 -1.829 1.411; H -0.610 -2.547 -0.388; H 2.584 -2.806 1.976; H 2.372 -2.047 0.399; H 1.921 -3.730 0.628; H 0.656 -2.212 3.691; H -1.960 -1.620 3.574; H -2.722 -1.652 1.030; C 1.303 2.142 0.192; C 1.347 1.369 1.380; C 2.567 0.860 2.070; C 0.013 1.254 1.853; C -0.842 1.935 0.943; C -0.031 2.494 -0.072; H 2.157 2.382 -0.424; H 2.352 -0.061 2.615; H 3.373 0.660 1.363; H 2.936 1.593 2.791; H -0.294 0.737 2.750; H -1.913 2.027 1.034; H -0.386 3.044 -0.931"}}, {"species": "MeCp", "name": "methylcyclopentadienyl radical", "formula": "C6H7", "smiles": "CC1=CC=C[CH]1", "spin": "doublet", "⟨S²⟩_in_ωB97M-V": 0.765}], "run_times": ["search over shapes, conformers and spins, with the learned potential OrbMol-v2, 3 runs (13 to 40 atoms): 31 to 637 s each on 4 vCPUs (AMD EPYC).", "PBE0-D3(BJ) relaxations and vibrations, in the DFT code, 2 runs (27 to 40 atoms): 758 to 1,223 s each on 16 vCPUs (AMD EPYC).", "single points in four functionals, with PBE0's charges and bond orders, in the DFT code, 2 runs (27 to 40 atoms): 134 to 378 s each on 16 vCPUs (AMD EPYC).", "PBE0-D3(BJ) relaxations and vibrations, in the DFT code (13 atoms): 57 s on 4 vCPUs (AMD EPYC).", "single points in four functionals, with PBE0's charges and bond orders, in the DFT code (13 atoms): 67 s on 4 vCPUs (AMD EPYC).", "CCSD(T) in a triple-zeta basis, and MP2 in a quadruple-zeta one, in the DFT code (40 atoms): 453 s on one H100.", "CCSD(T) in a triple-zeta basis, and MP2 in a quadruple-zeta one, in the DFT code (27 atoms): 130 s on one H200.", "CCSD(T) in a triple-zeta basis, and MP2 in a quadruple-zeta one, in the DFT code (13 atoms): 118 s on 16 vCPUs (AMD EPYC).", "PBE0-D3(BJ) single points of the two unrelaxed fragments, in the DFT code (27 atoms): 17 s on 16 vCPUs (AMD EPYC)."]}